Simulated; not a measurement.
{"formula": "Ba2TeS4", "space_group": "P2_1/m", "property": "Bader charges", "method": {"name": "r²SCAN+rVV10, with Bader's analysis of the density", "program": "our DFT code", "known_error": "In our tests on over 100 crystals, our DFT code's and VASP's mean charges of an element differed by 0.01 e in the median, and by about 0.3 e at most, in perchlorates, where our DFT code's match a calculation with all the electrons."}, "notes": ["Sites are numbered by element in the order of the structure's list, and are given only where an element's atoms differ by 0.05 e or more.", "A Bader charge is not an oxidation state: in a salt it's usually smaller, and in an alloy it also counts how the atoms share the space.", "Our own script averages the atoms' charges, and gives any maximum of the density on a bond between two like atoms of a non-metal or metalloid to those atoms.", "The values leave out spin–orbit coupling.", "The remaining notes are on the crystal's structure and ground state.", "The gap in r²SCAN+rVV10 is typically 20 to 30% too narrow, by our tests."], "structure": {"cell": {"a": 7.162, "b": 6.627, "c": 8.965, "beta": 108.8}, "sites": [["Ba", "2e", 0.096, 0.25, 0.4153], ["Ba", "2e", 0.727, 0.25, 0.9377], ["Te", "2e", 0.5358, 0.25, 0.3425], ["S", "2e", 0.1999, 0.25, 0.0945], ["S", "2e", 0.8107, 0.25, 0.6142], ["S", "4f", 0.3143, 0.0132, 0.7531]], "relaxed_in": "r²SCAN+rVV10", "starting_structure": "a calculated one from the Alexandria database"}, "values": {"mean_charges_e": {"Ba": 1.5, "Te": 1.08, "S": -1.02}, "charges_of_unlike_sites_e": {"Ba1": 1.46, "Ba2": 1.53, "S1": -1.18, "S2": -1.13, "S3": -0.88}, "mean_basin_volumes_Å3": {"Ba": 26.6, "Te": 24.0, "S": 31.1}}, "ground_state": {"method": "r²SCAN+rVV10", "program": "our DFT code", "energy_above_hull_meV_per_atom": 59, "magnetic_order": "none"}, "run_times": {"this_property": ["Our DFT code, r²SCAN+rVV10 single point with Bader charges (14 atoms, 96 k-points): 20 s on 16 vCPUs (AMD EPYC)."]}}